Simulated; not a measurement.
{"material": "amorphous SiO₂/largely crystalline HfO₂ with an oxide layer of 50% Al and 50% Mg", "family": "dipole layers between amorphous silica and largely crystalline hafnia", "design": {"dopant": "Al", "codopant": "Mg", "share": 50}, "added_cations_1e14_per_cm2": {"Al": 3.63, "Mg": 3.63}, "method": "Learned potentials made this structure. NEP89 quenched the two films, and PET-MAD relaxed them, and then, with every mass set to 25 u, melted the middle of the stack at 5000 K, held it at 3200 K for 4.5 ps, cooled it to 1400 K in 9 ps and then to 100 K, and relaxed it. r²SCAN at 500 eV (PAW, Γ point, dipole correction) then relaxed it for up to 12 steps, towards 0.12 eV/Å. Atoms tagged 0 stayed where the potentials put them, and those tagged 2 moved as one body. The undoped stacks' and crystalline oxides' values were calculated beforehand in the DFT code, with the same PAW files. A threshold shift is the vacuum step of a blank, which is the same stack with a layer of HfO₂, less this stack's.", "check_against_measurements": "This method missed its check: for six elements, differences between mean shifts were 0.32 V off, where 0.25 was allowed and predicting no change gives 0.44. That supports a large change's direction, and not its size. The other quantities are unchecked. Measured with Al alone, in other stacks: +40 mV for each 10¹⁴/cm² (Suarez-Segovia et al., IEEE Electron Device Letters), and +0.12 V for 0.56 nm of its oxide (Zheng et al., IEEE Transactions on Electron Devices, 2022).", "limits": "There is no silicon channel, gate metal or fixed charge, and the layer was put at the interface by hand. The potentials have no explicit long-range electrostatics. PET-MAD's energies favour large dipoles more than r²SCAN's do, so it probably exaggerates differences between layers. The slab's free faces can set its gap. The melt's height is fixed by an assumed volume for each oxide, which the added thickness mostly repeats.", "note": "This is one small glass. Its step scatters from glass to glass by 0.6 to 1.2 V, depending on the layer, so only the mean of many is a prediction. A state's shares are as the DFT code divides it among the atoms, and another division would give other shares.", "zero_of_the_shifts": "The blank only adds HfO₂ to HfO₂, which should shift nothing, yet its vacuum step lies 0.26 ± 0.05 V from that of the stack with no layer, for an unknown cause. So the zero of these shifts is unsure by about that much, and those from the blank were mostly more negative than the measured ones.", "threshold_shift_of_all_cells_V": {"mean": -0.264, "standard_error": 0.083, "cells": 128, "mean_from_the_stack_with_no_layer": 0.0}, "r2SCAN": {"vacuum_step_hafnia_less_silica_eV": -0.583, "slab_gap_eV": 4.331, "highest_filled_state_shares": {"O": 0.95, "Si": 0.0, "Hf": 0.04, "Mg": 0.0, "Al": 0.0}, "lowest_empty_state_shares": {"O": 0.62, "Si": 0.22, "Hf": 0.1, "Mg": 0.04, "Al": 0.03}, "threshold_shift_V": -0.563, "largest_force_left_eV_per_angstrom": 0.07, "dopants": {"Al": {"effective_coordination_number": 4.14, "oxygen_bond_angstrom": 1.787, "share_of_its_oxygens_on_Si": 0.53, "share_of_its_oxygens_on_Hf": 0.67}, "Mg": {"effective_coordination_number": 4.42, "oxygen_bond_angstrom": 2.021, "share_of_its_oxygens_on_Si": 0.75, "share_of_its_oxygens_on_Hf": 0.38}}, "Si_O_Si_bridges": 37, "oxygens_on_one_Si": 22, "O_O_bonds": 0}, "structure_from_the_learned_potentials": {"cell_angstrom": [10.5, 10.5, 28.0], "elements": "O O O O O O O O O Si O O Si Si O Si Si Si O O O O O O O Si O O O O O Si O O O O O O O O O O Si Si Si O Si O O O Si O O O Si Si O O Si Si Si O Si O Si Si O O Si O Si Si O Hf O O Hf Hf Hf O O Hf Hf O O O O Hf O O O O Hf Hf Hf Hf Hf O O O O Hf Hf O O O Hf O Hf O O O Hf Hf O O Hf O O Hf O Hf O O O Hf Hf O O O O O O Hf O O O O O O O O O O O Mg O Mg O O O O O Al Al O Al Al Mg Mg O O", "tags": "011011101101010001010010001001110010000111001101111111010001000001001111211122121221111211221111112221122222122211212222221212211111221222121111111111111111111111", "positions_angstrom": [[2.528, 2.356, 7.653], [2.118, 8.414, 10.85], [10.207, 10.045, 10.671], [9.384, 2.866, 5.38], [0.279, 7.154, 13.057], [9.82, 4.79, 12.027], [7.249, 8.452, 12.805], [5.701, 1.542, 8.038], [3.723, 2.516, 10.1], [2.424, 8.71, 9.288], [9.777, 0.232, 5.65], [7.37, 3.896, 11.509], [1.121, 2.605, 8.427], [4.502, 10.29, 14.346], [4.651, 5.591, 5.11], [5.046, 5.304, 8.264], [5.757, 1.38, 6.425], [0.083, 10.482, 9.172], [10.267, 6.33, 7.465], [7.856, 3.672, 15.548], [6.161, 8.542, 7.768], [0.676, 4.146, 8.27], [0.23, 9.015, 15.617], [8.3, 8.687, 6.098], [2.06, 7.514, 8.251], [2.782, 2.344, 6.034], [4.015, 9.056, 9.212], [6.246, 7.569, 5.325], [6.214, 5.723, 7.232], [7.694, 6.405, 11.375], [1.558, 9.963, 8.715], [8.49, 5.029, 11.165], [2.756, 3.814, 5.346], [6.211, 10.37, 5.951], [6.164, 1.859, 10.614], [10.495, 1.789, 7.585], [9.468, 9.701, 8.104], [2.093, 6.323, 5.941], [4.251, 1.66, 5.812], [6.373, 8.448, 10.319], [0.694, 1.642, 9.737], [8.732, 10.238, 14.26], [6.706, 8.83, 6.271], [8.045, 3.649, 5.966], [10.364, 10.302, 14.613], [4.769, 3.152, 12.418], [3.29, 5.213, 5.929], [2.473, 1.439, 16.829], [1.836, 2.743, 12.074], [4.861, 6.612, 9.182], [3.304, 3.286, 11.506], [5.55, 3.992, 9.07], [4.359, 10.014, 12.815], [5.117, 7.071, 12.07], [1.117, 7.121, 6.98], [6.387, 2.707, 11.994], [1.428, 1.684, 5.385], [7.371, 4.934, 5.138], [9.78, 4.975, 8.232], [10.326, 6.085, 14.111], [6.162, 5.963, 5.627], [6.855, 2.518, 5.99], [9.676, 9.382, 6.533], [8.59, 4.231, 7.406], [10.389, 1.69, 5.954], [5.371, 8.165, 9.099], [3.717, 4.89, 7.459], [0.492, 8.458, 6.288], [3.982, 1.594, 16.354], [9.079, 5.145, 9.651], [5.252, 2.419, 9.379], [6.62, 7.567, 11.666], [3.571, 9.153, 22.89], [7.235, 5.493, 15.615], [7.269, 2.883, 18.792], [4.582, 3.114, 16.449], [1.822, 2.753, 22.46], [1.822, 8.002, 22.457], [8.774, 4.484, 18.646], [7.074, 6.712, 22.826], [7.862, 1.065, 16.582], [3.571, 5.338, 21.359], [5.322, 8.001, 22.458], [9.729, 2.883, 18.002], [6.918, 0.313, 19.121], [2.782, 7.348, 17.134], [3.668, 5.629, 19.138], [0.075, 0.088, 21.359], [2.189, 4.701, 17.186], [0.773, 6.406, 15.52], [0.07, 3.903, 22.883], [5.321, 9.468, 21.07], [2.045, 1.462, 18.791], [5.548, 1.907, 18.9], [5.49, 6.594, 18.744], [8.518, 1.922, 14.785], [4.096, 5.686, 13.218], [7.052, 5.507, 19.314], [0.073, 6.714, 22.826], [3.573, 1.463, 22.832], [1.822, 4.217, 21.068], [6.707, 9.788, 17.123], [2.174, 8.099, 15.48], [8.824, 9.472, 21.066], [1.824, 1.49, 20.878], [8.825, 6.743, 20.872], [8.822, 2.751, 22.453], [0.073, 9.155, 22.884], [8.825, 1.18, 18.466], [7.069, 3.901, 22.879], [5.319, 1.489, 20.872], [7.073, 1.462, 22.823], [9.436, 7.904, 16.949], [1.705, 6.332, 18.589], [5.322, 6.74, 20.874], [0.364, 7.701, 18.225], [5.32, 2.752, 22.453], [8.821, 4.22, 21.065], [8.828, 1.492, 20.87], [0.071, 5.337, 21.358], [1.824, 6.739, 20.874], [7.072, 0.085, 21.357], [0.21, 0.553, 19.116], [3.572, 3.904, 22.885], [10.37, 1.224, 15.363], [7.071, 5.337, 21.358], [3.572, 0.086, 21.363], [0.094, 5.205, 19.241], [5.797, 5.165, 14.217], [3.081, 7.293, 13.831], [3.478, 0.311, 19.294], [5.104, 0.751, 17.218], [1.825, 9.466, 21.066], [8.823, 8.004, 22.454], [5.78, 8.364, 18.08], [3.572, 6.712, 22.83], [0.072, 1.462, 22.829], [5.32, 4.218, 21.063], [8.773, 6.135, 14.501], [7.072, 9.153, 22.883], [3.173, 4.481, 14.541], [5.412, 5.424, 17.118], [8.649, 9.456, 17.825], [7.556, 8.152, 15.837], [0.487, 4.488, 14.231], [0.417, 8.624, 11.892], [4.263, 1.39, 14.743], [3.619, 8.435, 12.131], [3.41, 9.611, 15.334], [6.84, 2.124, 13.431], [0.729, 10.105, 13.258], [3.199, 4.892, 11.577], [9.752, 2.183, 12.978], [1.766, 4.833, 15.486], [3.925, 4.345, 17.625], [3.748, 2.954, 18.822], [0.296, 3.544, 12.744], [7.408, 9.086, 14.338], [5.11, 3.236, 14.503], [0.445, 1.028, 11.844], [8.59, 5.964, 17.232], [5.991, 9.938, 14.994]]}, "structure_after_r2SCAN": {"cell_angstrom": [10.5, 10.5, 28.0], "elements": "O O O O O O O O O Si O O Si Si O Si Si Si O O O O O O O Si O O O O O Si O O O O O O O O O O Si Si Si O Si O O O Si O O O Si Si O O Si Si Si O Si O Si Si O O Si O Si Si O Hf O O Hf Hf Hf O O Hf Hf O O O O Hf O O O O Hf Hf Hf Hf Hf O O O O Hf Hf O O O Hf O Hf O O O Hf Hf O O Hf O O Hf O Hf O O O Hf Hf O O O O O O Hf O O O O O O O O O O O Mg O Mg O O O O O Al Al O Al Al Mg Mg O O", "tags": "011011101101010001010010001001110010000111001101111111010001000001001111211122121221111211221111112221122222122211212222221212211111221222121111111111111111111111", "positions_angstrom": [[2.528, 2.356, 7.653], [2.198, 8.48, 10.834], [10.225, 10.085, 10.66], [9.384, 2.866, 5.38], [0.532, 7.239, 12.989], [9.948, 4.896, 11.992], [7.486, 8.622, 12.671], [5.701, 1.542, 8.038], [3.839, 2.51, 10.109], [2.454, 8.728, 9.263], [9.777, 0.232, 5.65], [7.492, 3.965, 11.479], [1.121, 2.605, 8.427], [4.774, 10.411, 14.235], [4.651, 5.591, 5.11], [5.046, 5.304, 8.264], [5.757, 1.38, 6.425], [0.09, 10.484, 9.157], [10.267, 6.33, 7.465], [8.1, 3.812, 15.411], [6.161, 8.542, 7.768], [0.676, 4.146, 8.27], [0.523, 9.157, 15.516], [8.3, 8.687, 6.098], [2.06, 7.514, 8.251], [2.782, 2.344, 6.034], [4.043, 9.068, 9.164], [6.246, 7.569, 5.325], [6.214, 5.723, 7.232], [7.788, 6.485, 11.359], [1.563, 9.969, 8.688], [8.59, 5.116, 11.171], [2.756, 3.814, 5.346], [6.211, 10.37, 5.951], [6.327, 1.899, 10.564], [10.495, 1.789, 7.585], [9.468, 9.701, 8.104], [2.093, 6.323, 5.941], [4.251, 1.66, 5.812], [6.461, 8.517, 10.244], [0.734, 1.656, 9.732], [9.02, 10.347, 14.145], [6.706, 8.83, 6.271], [8.045, 3.649, 5.966], [10.642, 10.434, 14.52], [4.947, 3.2, 12.368], [3.29, 5.213, 5.929], [2.776, 1.582, 16.71], [1.99, 2.871, 12.014], [4.887, 6.616, 9.192], [3.477, 3.362, 11.478], [5.595, 4.005, 9.053], [4.584, 10.13, 12.707], [5.27, 7.241, 12.052], [1.117, 7.121, 6.98], [6.548, 2.745, 11.943], [1.428, 1.684, 5.385], [7.371, 4.934, 5.138], [9.78, 4.975, 8.232], [10.566, 6.199, 14.059], [6.162, 5.963, 5.627], [6.855, 2.518, 5.99], [9.676, 9.382, 6.533], [8.59, 4.231, 7.406], [10.389, 1.69, 5.954], [5.394, 8.17, 9.099], [3.717, 4.89, 7.459], [0.492, 8.458, 6.288], [4.289, 1.722, 16.248], [9.114, 5.188, 9.643], [5.34, 2.429, 9.376], [6.767, 7.703, 11.613], [3.912, 9.316, 22.757], [7.478, 5.621, 15.525], [7.591, 3.051, 18.689], [4.88, 3.248, 16.344], [2.163, 2.915, 22.327], [2.164, 8.164, 22.325], [9.1, 4.63, 18.526], [7.415, 6.875, 22.694], [8.146, 1.216, 16.476], [3.912, 5.5, 21.227], [5.663, 8.163, 22.326], [10.043, 3.03, 17.853], [7.245, 0.471, 18.991], [3.143, 7.454, 17.033], [3.998, 5.76, 19.016], [0.417, 0.25, 21.226], [2.486, 4.83, 17.094], [1.02, 6.52, 15.461], [0.411, 4.066, 22.751], [5.662, 9.63, 20.938], [2.378, 1.615, 18.671], [5.881, 2.061, 18.772], [5.809, 6.738, 18.627], [8.757, 2.044, 14.694], [4.31, 5.79, 13.146], [7.383, 5.679, 19.181], [0.414, 6.876, 22.693], [3.914, 1.626, 22.7], [2.164, 4.38, 20.935], [7.022, 9.934, 17.0], [2.454, 8.225, 15.431], [9.166, 9.634, 20.934], [2.165, 1.653, 20.745], [9.166, 6.905, 20.739], [9.163, 2.913, 22.32], [0.414, 9.318, 22.751], [9.16, 1.326, 18.358], [7.41, 4.064, 22.746], [5.66, 1.651, 20.739], [7.414, 1.624, 22.69], [9.74, 8.036, 16.854], [2.03, 6.482, 18.489], [5.663, 6.902, 20.742], [0.714, 7.866, 18.077], [5.662, 2.914, 22.32], [9.163, 4.383, 20.932], [9.169, 1.654, 20.738], [0.413, 5.499, 21.225], [2.166, 6.902, 20.742], [7.414, 0.248, 21.224], [0.537, 0.713, 19.001], [3.913, 4.067, 22.753], [10.633, 1.361, 15.257], [7.412, 5.5, 21.225], [3.913, 0.249, 21.231], [0.422, 5.362, 19.108], [6.028, 5.292, 14.113], [3.289, 7.384, 13.788], [3.809, 0.462, 19.16], [5.42, 0.887, 17.096], [2.166, 9.628, 20.933], [9.165, 8.166, 22.322], [6.14, 8.497, 17.973], [3.913, 6.875, 22.697], [0.414, 1.625, 22.697], [5.661, 4.381, 20.931], [9.012, 6.275, 14.408], [7.414, 9.316, 22.75], [3.403, 4.577, 14.455], [5.73, 5.556, 16.995], [8.98, 9.622, 17.694], [7.868, 8.308, 15.728], [0.713, 4.604, 14.159], [0.524, 8.728, 11.869], [4.546, 1.507, 14.64], [3.714, 8.564, 12.124], [3.689, 9.725, 15.228], [7.04, 2.182, 13.372], [0.986, 10.231, 13.15], [3.436, 4.971, 11.494], [9.935, 2.3, 12.886], [2.005, 4.935, 15.414], [4.228, 4.488, 17.516], [4.075, 3.097, 18.712], [0.471, 3.665, 12.679], [7.689, 9.212, 14.219], [5.365, 3.369, 14.417], [0.574, 1.122, 11.762], [8.893, 6.088, 17.101], [6.266, 10.054, 14.866]]}, "run_times": ["melt and quench of 2 cells with the learned potential PET-MAD, 64 runs (162 atoms): 2,383 to 5,736 s each on 4 vCPUs (AMD EPYC, Intel Xeon).", "r²SCAN relaxation, 128 runs (162 atoms): 90 to 1,083 s each on 16 vCPUs (AMD EPYC, Intel Xeon).", "HSE06 single point, 4 runs (162 atoms): 473 to 665 s each on 16 vCPUs (AMD EPYC, Intel Xeon)."]}